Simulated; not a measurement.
{"formula": "Zn3InGaO6", "space_group": "R3m", "property": "relaxed structure and formation energy", "method": {"name": "r²SCAN", "program": "dft", "known_error": "On oxides and halides in our tests, it missed measured formation enthalpies by 0.07 eV per atom and volumes by 1% on average. Its competing phases and elements may have used any of our builds. Put on one zero, their energies agreed within 0.13 meV per atom in nine of ten, but about one magnetic run in fifty ended in another state."}, "notes": ["A learned potential took the relaxation's first steps, and DFT finished it. No distortion of lower symmetry was looked for, except any that an order of spins or orbitals brings, so the crystal may be unstable against one.", "The hull is built from a list of measured and predicted phases of these elements, in the same method. Most of those were relaxed by a learned potential and then loosely by DFT, which in a few left the potential's cell as it was.", "A label such as Zn1 counts that element's sites, in the structure's order.", "The formation energy is relative to hcp Zn, tetragonal In, α-Ga and O₂ molecules.", "Our list of phases has no other structure of this formula, so none was compared.", "The relaxed crystal is itself among the listed phases, one from the Materials Project.", "The gap of an oxide of Zn, Cd, In or tetravalent Sn in r²SCAN is often half the real one."], "values": {"formation_energy_eV_per_atom": -1.79, "energy_above_hull_meV_per_atom": 14, "cohesive_energy_eV_per_atom": 4.22, "band_gap_eV": 1.56, "gap_is_direct": true, "least_direct_gap_eV": 1.56, "density_g_per_cm3": 6.13, "volume_Å3_per_atom": 11.74, "magnetic_order": "none", "dimensions_of_bonding": 3, "is_polar": true, "nearest_neighbours_Å": {"Ga–O": 1.9, "Zn–O": 1.95, "In–O": 2.18}, "neighbours": {"Zn1 and Zn2": "5 O (4 at 1.95 to 1.99 and 1 at 2.56 to 2.58 Å)", "Zn3": "4 O (1 at 1.96 and 3 at 1.99 Å) [ZnO₄ tetrahedron]", "In": "6 O (3 at 2.18 and 3 at 2.19 Å) [InO₆ octahedron, angles 82 to 98°]", "Ga": "5 O (3 at 1.90, 1 at 1.96 and 1 at 1.97 Å) [GaO₅ trigonal bipyramid]", "O1": "3 Ga at 1.90 Å and 2 Zn at 2.56 and 2.58 Å", "O2": "4 Zn (1 at 1.97 and 3 at 1.99 Å)", "O3 and O4": "1 Ga at 1.96 to 1.97 Å and 3 Zn at 1.99 Å", "O5 and O6": "1 Zn at 1.95 to 1.96 Å and 3 In at 2.18 to 2.19 Å"}, "shortest_distances_of_other_pairs_Å": {"Zn–Ga": 3.2, "Zn–Zn": 3.2, "In–In": 3.29, "Ga–Ga": 3.29, "Zn–In": 3.58}, "lowest_mixture_of_other_formulas": [{"formula": "ZnO", "space_group": "P6_3mc", "share_of_atoms": 0.455, "formation_energy_eV_per_atom": -1.636, "structure_is_from": "the Materials Project"}, {"formula": "ZnGa2O4", "space_group": "Fd-3m", "share_of_atoms": 0.318, "formation_energy_eV_per_atom": -2.012, "structure_is_from": "the Materials Project"}, {"formula": "In2O3", "space_group": "Ia-3", "share_of_atoms": 0.227, "formation_energy_eV_per_atom": -1.851, "structure_is_from": "the Materials Project"}], "energy_above_that_mixture_meV_per_atom": 14}, "measured": ["Measured on InGaZn3O6 (amorphous): optical gap 2.95 eV (298 K, nominal target composition, film Zn content differs, Tauc plot)."], "structure": {"cell": {"a": 3.288, "c": 41.393}, "sites": [["Zn", "3a", 0, 0, 0], ["Zn", "3a", 0, 0, 0.1243], ["Zn", "3a", 0, 0, 0.5197], ["In", "3a", 0, 0, 0.2599], ["Ga", "3a", 0, 0, 0.3955], ["O", "3a", 0, 0, 0.0624], ["O", "3a", 0, 0, 0.1719], ["O", "3a", 0, 0, 0.3481], ["O", "3a", 0, 0, 0.4431], ["O", "3a", 0, 0, 0.5671], ["O", "3a", 0, 0, 0.9528]], "relaxed_in": "r²SCAN", "before_relaxation": {"source": "a calculated one from the Materials Project", "space_group": "R3m", "cell": {"a": 3.337, "c": 42.125}, "sites": [["Zn", "3a", 0, 0, 0], ["Zn", "3a", 0, 0, 0.1246], ["Zn", "3a", 0, 0, 0.5199], ["In", "3a", 0, 0, 0.2598], ["Ga", "3a", 0, 0, 0.3961], ["O", "3a", 0, 0, 0.0632], ["O", "3a", 0, 0, 0.1721], ["O", "3a", 0, 0, 0.3486], ["O", "3a", 0, 0, 0.4436], ["O", "3a", 0, 0, 0.5672], ["O", "3a", 0, 0, 0.9528]]}}, "notes_on_the_results": {"notes": ["Through its 5 O, Zn1 shares edges with 3 Ga, and corners with 7 Zn (Zn–O–Zn 111 to 180°) and 3 In. Through its 5 O, Zn2 shares edges with 3 Ga, and corners with 10 Zn (Zn–O–Zn 108 to 180°). Through its 4 O, Zn3 shares corners with 9 Zn (Zn–O–Zn 108 to 111°) and 3 In. Through its 6 O, In shares edges with 6 In, and corners with 6 Zn. Through its 5 O, Ga shares edges with 6 Zn, and corners with 6 Ga (Ga–O–Ga 120°).", "No moments survive from a start with parallel spins.", "The band gap is direct, at Γ."]}, "run_times": {"relaxation_and_ground_state": ["r²SCAN single point, 2 runs (11 atoms): 12 s (361 k-points) and 29 s (100 k-points, spin-polarised) on 4 vCPUs.", "r²SCAN relaxation (11 atoms, 100 k-points, 5 steps): 13 s on 4 vCPUs (Intel Xeon 6975P-C).", "r²SCAN single point with band energies, 2 runs (11 atoms, 100 k-points): 5 s (bands at 8 k-points) and 17 s (bands at 55 k-points) on 4 vCPUs.", "Together these used 5.1 vCPU-minutes."]}}